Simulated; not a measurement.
{"formula": "NiRu3Al4", "space_group": "Pmmm", "property": "orbital make-up of the electronic states", "method": {"name": "r²SCAN, with Löwdin's projections of the states", "program": "our DFT code", "known_error": "In our tests on 61 crystals, our DFT code and VASP agreed within 0.05 eV on a centre and 1 point on a share nine times in ten, but another choice of orbitals often changes a share by 10 to 60% of itself, and typically moves a centre by 0.1 eV, or by 0.3 for an early metal's d and 0.7 for a metal's p."}, "notes": ["Our DFT code projects the states on free atoms' orbitals, made orthogonal by Löwdin's method, and our own script averages over energy, so counts and shares are approximate.", "A shell's centre is the mean energy of the middle 80% of its filled states, over all its element's atoms, and its marks are the means around their 10% and 90% points. Its count includes its share of the bonds, so a formally empty shell has one too.", "Energies are from the Fermi level, and states are counted down to −12 eV, or −17 for Al 3p. A shell may have gaps between its marks, so its centre is a mean and needn't be a level. Weight in a distant band can pull a mark far out, and the centre too.", "Densities of states are of both spins, and are converged to about 5%, except beside narrow peaks and in dips. Those at the Fermi level are averaged over about 0.1 eV, so beside a steep edge they take in its tail.", "The rest of the states lies in shells that aren't named, such as most elements' outer s, or in no orbital, as between the atoms. Most metals' empty p shells aren't projected on, so their neighbours' counts and shares take in part of that weight."], "structure": {"cell": {"a": 3.009, "b": 4.14, "c": 8.295}, "sites": [["Ni", "1a", 0, 0, 0], ["Ru", "1c", 0, 0, 0.5], ["Ru", "2r", 0, 0.5, 0.2397], ["Al", "1f", 0.5, 0.5, 0], ["Al", "1h", 0.5, 0.5, 0.5], ["Al", "2s", 0.5, 0, 0.25]], "relaxed_in": "r²SCAN", "starting_structure": "a calculated one from the Alexandria database"}, "values": {"filled_shells": {"Ni 3d": {"electrons_per_atom": 8.9, "centre_eV": -1.84, "lower_mark_eV": -3.5, "upper_mark_eV": -0.8}, "Ru 4d": {"electrons_per_atom": 7.7, "centre_eV": -2.15, "lower_mark_eV": -4.9, "upper_mark_eV": -0.5}, "Al 3p": {"electrons_per_atom": 2.0, "centre_eV": -3.83, "lower_mark_eV": -7.3, "upper_mark_eV": -1.1}}, "states_at_the_fermi_level_per_eV_per_atom": 0.49, "mean_states_per_eV_per_atom_in_ranges_from_the_fermi_level": {"−1.5 to 0 eV": 1.23, "−0.3 to 0 eV": 0.76, "0 to 0.3 eV": 0.28, "0 to 1.5 eV": 0.23}, "shares_at_the_fermi_level_percent": {"Ru 4d": 73, "Al 3p": 13, "Ni 3d": 8, "the rest": 6}, "states_at_the_fermi_level_per_eV_per_atom_of_its_element": {"Ni 3d": 0.3, "Ru 4d": 0.95, "Al 3p": 0.13}}, "ground_state": {"method": "r²SCAN", "program": "our DFT code", "energy_above_hull_meV_per_atom": 6, "magnetic_order": "none"}, "notes_on_the_results": {"notes": ["Within 1.5 eV of the Fermi level the density of states, per eV and atom and averaged over about 0.1 eV, is highest (1.84) at −1.30 eV. It stays above half of that from −2.12 to −0.48 eV, which reaches beyond those 1.5 eV. Within 1.5 eV of the Fermi level it is lowest (0.16) at +0.80 eV."]}, "run_times": {"this_property": ["Our DFT code, r²SCAN single point with density of states (8 atoms, 540 k-points, 2,816-point k-mesh for the density of states): 19 s on 16 vCPUs (AMD EPYC)."]}}